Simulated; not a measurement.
{"subject": "Diffusion of V along the coincidence interface of Rh(111) with Al-terminated α-Al2O3(0001)", "series": ["Solutes and the host's own atoms diffusing along the coincidence interface of Rh(111) with Al-terminated α-Al2O3(0001), in which the moving element changes", "Diffusion of V along interfaces of Rh (fcc), in which the liner or cap changes"], "method": "Plane-wave PAW r²SCAN, at a cutoff of 540 eV, with no spin–orbit coupling, zero-point energy, tunnelling or entropy. The periodic cell has 164 sites and one defect, 9.3 Å from its images. Its size is fixed, as are the atoms at its second interface, 15.2 Å away through the Rh and 9.7 Å on the other side. The perfect crystal's cell has 108 sites, and meshes that are about as dense. A learned potential proposed the defect's forms and the hops between them, some of several atoms at once, from 4.5 Å into the Rh, where heights are negative, to 1.0 Å beyond the interface. The guest wasn't tried on the sites of the Al2O3 or inside that, where it may lie lower. An optimiser of ours then relaxed on r²SCAN's forces the forms that might be lowest, and the forms and saddles of the lowest routes, aiming at 0.03 eV/Å, on 6 k-points and with a Gaussian smearing of 0.25 eV. It passed by those of the host's hops that the potential, corrected by the case's DFT results, put about 0.3 eV or more under their route's top. Hops in which atoms pass from site to site in a ring round the cell were left out. Each relaxed hop was traced from end to end, in steps that move no atom by more than about 1 Å, so a short one may have no points but its ends and its top. No frequencies were calculated. Each energy is a single point on 33 k-points, with a search for lower electronic states, extrapolated from a smearing of 0.15 eV. There the program solves a few k-points and interpolates to the rest, and the search's trials take a coarser mesh. The other methods are such single points on r²SCAN's deciding structures, on 33 k-points, scaled to their own volume of Rh: PBEsol (510 eV, lengths × 0.9943) and RPBE (510 eV, lengths × 1.0142). Lengths, charges and moments are r²SCAN's. A route is a chain of hops that carries V on without end, at least partly along the named direction, and its migration barrier is its highest point over that defect's lowest form. A guest and its vacancy or extra atom travel together, within about half the cell's width, so routes on which they part are left out. Each activation energy counts from the lowest state in its own cell, so where the interface binds the mover it can have a higher one than the crystal and still carry more. An activation energy adds the cost of forming that defect from the lowest state of V in the same cell, with the host's atoms taken from or given to the perfect crystal.", "known_errors": "In random cases without a gap, a second search, twice as hard and on another potential, changed the easiest direction's value by 0.03 eV on average (2% of the mean value), and by over 0.1 eV in 4 of 32, and the other direction's by 0.02 eV on average (1% of the mean value), and by over 0.1 eV in 3 of 32. In tests, mostly of metals' grain boundaries, a new search in a cell of about twice the area changed the easiest direction's value by 0.15 eV on average (8% of the mean value), and by over 0.1 eV in 7 of 12, and the other direction's by 0.13 eV on average (6% of the mean value), and by over 0.1 eV in 3 of 11. One ordered boundary or interface at 0 K isn't a real one, which is more disordered and has many routes.", "lab_check": "This sort missed its lab check, of activation energies along wires' interfaces. Differences between liners or caps were off by 0.39 eV, or 128% of their measured size. Real liners and caps are often amorphous, and ours are crystals.", "clean_interface": {"method": "r²SCAN", "surface_cells_of_wire_and_partner": [3, 1], "angle_between_their_shortest_lattice_vectors_deg": 30.0, "wire_strain_percent": 0, "partner_principal_strains_percent": [-2.2, -2.2], "wire_thickness_A": 15.2, "partner_thickness_A": 9.7, "wire_atoms_in_a_full_layer": 12, "wire_atoms_added_at_the_interface": 0, "wires_outer_layers": [{"atoms": 12, "spacing_from_the_partners_first_layer_A": 1.94}], "pairs_across_the_interface": {"Rh-Al": {"shortest_A": 2.54, "within_3.16_A": {"pairs_per_nm2": 16.0, "mean_A": 2.54}}, "Rh-O": {"shortest_A": 2.33, "within_2.5_A": {"pairs_per_nm2": 16.0, "mean_A": 2.33}}}, "work_of_separation_J_m2": 1.43, "work_of_parting_one_layer_within_the_wire_J_m2": 4.7, "found_by": "learned potentials' searches over translations and the number of the wire's atoms, with the lowest forms relaxed in r²SCAN. The orientation and termination were chosen, and the interface was kept sharp.", "works_between_the_materials": "They're of this form in a slab with the oxide's far face bare, since a second interface raises them."}, "doubts": ["Some of these results are doubtful; see the notes after them."], "in_the_perfect_crystal": [{"defect": "V on a site", "searched": {"PET-MAD": {"starts": 5, "forms": 1}, "r²SCAN": {"forms": 1}}, "forms": [{"form": "A", "V": {"neighbours_A": {"Rh": [2.65, 2.65, 2.65, 2.65, 2.65, 2.65, 2.65, 2.65, 2.65, 2.65, 2.65, 2.65]}, "next_atom_beyond_those_A": 3.8, "Voronoi_volume_A3": 13.2, "from_the_nearest_Rh_site_A": 0.0, "Bader_charge_e": 1.3, "moment_muB": 0.0}, "over_the_lowest_form_eV": {"r²SCAN": 0.0}}], "lowest_form_over_the_lowest_state_of_V_here_eV": {"r²SCAN": 0.0, "PBEsol": 0.0, "RPBE": 0.0}}, {"defect": "V in place of Rh, with one Rh vacancy", "searched": {"PET-MAD": {"starts": 20, "forms": 4, "paths": 11}, "r²SCAN": {"forms": 2, "paths": 2}}, "forms": [{"form": "A", "V": {"neighbours_A": {"Rh": [2.62, 2.62, 2.62, 2.63, 2.64, 2.66, 2.66, 2.68, 2.68, 2.68, 2.68, 2.73]}, "next_atom_beyond_those_A": 3.76, "Voronoi_volume_A3": 13.3, "from_the_nearest_Rh_site_A": 0.06, "Bader_charge_e": 1.31, "moment_muB": 0.0}, "emptiest_Rh_site_before_it_was_emptied": {"neighbours_A": {"Rh": [2.69, 2.69, 2.69, 2.69, 2.69, 2.69, 2.69, 2.69, 2.69, 2.69, 2.69, 2.69]}, "next_atom_beyond_those_A": 3.8, "Voronoi_volume_A3": 13.7}, "nearest_atom_to_that_site_now_A": 2.64, "V_to_that_A": 5.32, "over_the_lowest_form_eV": {"r²SCAN": 0.0}}, {"form": "B", "V": {"neighbours_A": {"Rh": [2.6, 2.6, 2.6, 2.6, 2.65, 2.65, 2.67, 2.67, 2.68, 2.68, 2.68]}, "next_atom_beyond_those_A": 3.74, "Voronoi_volume_A3": 14.0, "from_the_nearest_Rh_site_A": 0.04, "Bader_charge_e": 1.29, "moment_muB": -0.0}, "emptiest_Rh_site_before_it_was_emptied": {"neighbours_A": {"Rh": [2.69, 2.69, 2.69, 2.69, 2.69, 2.69, 2.69, 2.69, 2.69, 2.69, 2.69, 2.69]}, "next_atom_beyond_those_A": 3.8, "Voronoi_volume_A3": 13.7}, "nearest_atom_to_that_site_now_A": 2.61, "V_to_that_A": 2.65, "over_the_lowest_form_eV": {"r²SCAN": 0.18}}], "lowest_form_over_the_lowest_state_of_V_here_eV": {"r²SCAN": 1.75, "PBEsol": 1.99, "RPBE": 1.64}, "main_hops": [{"hop": 1, "between_forms": ["B", "B"], "atoms_that_move_A": [["V", 2.61]], "V_at_the_top": {"neighbours_A": {"Rh": [2.36, 2.36, 2.37, 2.37]}, "next_atom_beyond_those_A": 2.9, "Voronoi_volume_A3": 16.5, "Bader_charge_e": 1.31, "moment_muB": -0.0}, "top_over_its_two_ends_eV": {"r²SCAN": [1.46, 1.46]}, "top_over_the_lowest_form_eV": {"r²SCAN": 1.64}}, {"hop": 2, "between_forms": ["B", "B"], "atoms_that_move_A": [["Rh", 2.54]], "Rh_at_the_top": {"neighbours_A": {"V": [2.27], "Rh": [2.47, 2.49, 2.64, 2.75, 2.75]}, "next_atom_beyond_those_A": 3.12, "Voronoi_volume_A3": 17.1, "Bader_charge_e": -0.1, "moment_muB": -0.0}, "top_over_its_two_ends_eV": {"r²SCAN": [1.59, 1.59]}, "top_over_the_lowest_form_eV": {"r²SCAN": 1.78}}], "lowest_route_in_any_direction": {"hops_in_a_repeat": 4, "repeat_A": 2.69, "highest_hop": 2, "migration_barrier_eV": {"r²SCAN": 1.78, "PBEsol": 1.92, "RPBE": 1.65}}}, {"defect": "V as an interstitial, or on a site beside an interstitial Rh atom", "not_calculated": "The learned potential put this defect's forms, and any routes that it found, over 1 eV above another's."}], "at_the_interface": [{"defect": "V on a site", "searched": {"PET-MAD": {"starts": 20, "forms": 5}, "r²SCAN": {"forms": 2}}, "forms": [{"form": "A", "V": {"height_A": -0.87, "neighbours_A": {"O": [2.08]}, "next_atom_beyond_those_A": 2.57, "Voronoi_volume_A3": 12.9, "from_the_nearest_Rh_site_A": 0.1, "Bader_charge_e": 1.38, "moment_muB": 0.08}, "host_atoms_well_off_their_sites": 1, "over_the_lowest_form_eV": {"r²SCAN": 0.0}}]}, {"defect": "V in place of Rh, with one Rh vacancy", "searched": {"PET-MAD": {"starts": 82, "forms": 63, "paths": 156}, "r²SCAN": {"forms": 9, "paths": 8, "further_tops_looked_at": 6}}, "forms": [{"form": "A", "V": {"height_A": -0.9, "neighbours_A": {"O": [2.09]}, "next_atom_beyond_those_A": 2.55, "Voronoi_volume_A3": 12.9, "from_the_nearest_Rh_site_A": 0.1, "Bader_charge_e": 1.4, "moment_muB": 0.15}, "emptiest_Rh_site_before_it_was_emptied": {"height_A": -0.97, "neighbours_A": {"O": [2.33], "Al": [2.54], "Rh": [2.61, 2.61, 2.62, 2.62, 2.66, 2.67, 2.71, 2.84, 2.84]}, "next_atom_beyond_those_A": 3.47, "Voronoi_volume_A3": 13.5}, "nearest_atom_to_that_site_now_A": 2.31, "V_to_that_A": 5.24, "host_atoms_well_off_their_sites": 1, "over_the_lowest_form_eV": {"r²SCAN": 0.0}}, {"form": "B", "V": {"height_A": -0.86, "neighbours_A": {"O": [2.05], "Rh": [2.45, 2.6, 2.6, 2.62, 2.66, 2.67, 2.69, 2.72]}, "next_atom_beyond_those_A": 3.27, "Voronoi_volume_A3": 13.5, "from_the_nearest_Rh_site_A": 0.12, "Bader_charge_e": 1.37, "moment_muB": 0.13}, "emptiest_Rh_site_before_it_was_emptied": {"height_A": -0.97, "neighbours_A": {"O": [2.33], "Al": [2.54], "Rh": [2.61, 2.61, 2.62, 2.62, 2.66, 2.67, 2.71, 2.84, 2.84]}, "next_atom_beyond_those_A": 3.47, "Voronoi_volume_A3": 13.5}, "nearest_atom_to_that_site_now_A": 2.38, "V_to_that_A": 2.8, "host_atoms_well_off_their_sites": 1, "over_the_lowest_form_eV": {"r²SCAN": 0.74}}, {"form": "C", "V": {"height_A": -0.86, "neighbours_A": {"O": [2.06], "Rh": [2.45, 2.59, 2.6, 2.61, 2.66, 2.68, 2.68, 2.72]}, "next_atom_beyond_those_A": 3.27, "Voronoi_volume_A3": 13.5, "from_the_nearest_Rh_site_A": 0.11, "Bader_charge_e": 1.37, "moment_muB": 0.13}, "emptiest_Rh_site_before_it_was_emptied": {"height_A": -0.97, "neighbours_A": {"O": [2.33], "Al": [2.54], "Rh": [2.61, 2.61, 2.62, 2.62, 2.66, 2.67, 2.71, 2.84, 2.84]}, "next_atom_beyond_those_A": 3.47, "Voronoi_volume_A3": 13.5}, "nearest_atom_to_that_site_now_A": 2.37, "V_to_that_A": 2.81, "host_atoms_well_off_their_sites": 1, "over_the_lowest_form_eV": {"r²SCAN": 0.75}}], "main_hops": [{"hop": 1, "between_forms": ["B", "C"], "atoms_that_move_A": [["V", 2.77]], "V_at_the_top": {"height_A": -0.42, "neighbours_A": {"O": [1.99, 2.47], "Rh": [2.23, 2.46]}, "next_atom_beyond_those_A": 2.77, "Voronoi_volume_A3": 15.3, "Bader_charge_e": 1.44, "moment_muB": 1.5}, "top_over_its_two_ends_eV": {"r²SCAN": [0.86, 0.85]}, "top_over_the_lowest_form_eV": {"r²SCAN": 1.6}}], "lowest_route_along_[-101]": {"hops_in_a_repeat": 10, "repeat_A": {"[-101]": 4.03, "[1-21]": 2.33}, "highest_hop": 1, "migration_barrier_eV": {"r²SCAN": 1.6, "PBEsol": 2.03, "RPBE": 1.63}}, "lowest_route_along_[1-21]": {"hops_in_a_repeat": 10, "repeat_A": {"[-101]": 4.03, "[1-21]": 2.33}, "highest_hop": 1, "migration_barrier_eV": {"r²SCAN": 1.6, "PBEsol": 2.03, "RPBE": 1.63}}}, {"defect": "V as an interstitial, or on a site beside an interstitial Rh atom", "searched": {"PET-MAD": {"starts": 100, "paths": 52}, "r²SCAN": {"paths": 2}}, "main_hops": [{"hop": 1, "between_forms": ["B", "C"], "atoms_that_move_A": [["V", 2.55]], "V_at_the_top": {"height_A": 0.1, "neighbours_A": {"O": [1.95, 1.99], "Rh": [2.1, 2.14]}, "next_atom_beyond_those_A": 2.56, "Voronoi_volume_A3": 10.2, "Bader_charge_e": 1.48, "moment_muB": -0.0}}, {"hop": 2, "between_forms": ["C", "one that isn't listed"], "atoms_that_move_A": [["Al", 1.15]], "Al_at_the_top": {"height_A": 1.47, "neighbours_A": {"O": [1.69, 1.7, 1.72]}, "next_atom_beyond_those_A": 2.41, "Voronoi_volume_A3": 9.0, "Bader_charge_e": 2.55, "moment_muB": -0.0}}], "lowest_route_along_[-101]": {"hops_in_a_repeat": 6, "repeat_A": {"[-101]": 4.03, "[1-21]": 2.33}, "highest_hop": 2}, "lowest_route_along_[1-21]": {"hops_in_a_repeat": 6, "repeat_A": {"[-101]": 4.03, "[1-21]": 2.33}, "highest_hop": 2}}], "no_result": "These searches give no activation energy along the interface, since its energies there include the clean cell's own gain.", "notes_on_the_results": {"doubts": ["For V as an interstitial, or on a site beside an interstitial Rh atom, at the interface: the host can rebuild around it into a structure that is 0.23 eV lower in r²SCAN, at the relaxations' settings. That was set aside, so its forms here are only metastable, and a route through rebuilt ones might have a lower top."]}, "run_times": ["search for forms and paths on the learned potential PET-MAD, 19 runs (107 to 165 atoms): 2 to 3,213 s each on 8 vCPUs (AMD EPYC, Intel Xeon).", "search for forms and paths on the learned potential PET-MAD, 2 runs (163 to 165 atoms): 1,079 to 1,214 s each on 16 vCPUs (AMD EPYC, Intel Xeon).", "force constants on the learned potential PET-MAD, from which DFT's optimiser starts, 19 runs (163 to 165 atoms): 45 to 137 s each on 8 vCPUs (AMD EPYC, Intel Xeon).", "r²SCAN relaxations of forms, paths and saddles in the DFT code, 24 runs (163 to 165 atoms): 16 to 176 s each on one H100.", "r²SCAN single point, with a search for lower electronic states, in the DFT code, 15 runs (107 to 165 atoms): 30 to 177 s each on one H100.", "PBEsol stresses of the perfect crystal, for its lattice, in the DFT code (1 atoms): 6 s on 16 vCPUs (AMD EPYC).", "PBEsol single point, with a search for lower electronic states, in the DFT code, 10 runs (107 to 165 atoms): 21 to 41 s each on one H100.", "RPBE stresses of the perfect crystal, for its lattice, in the DFT code (1 atoms): 5 s on 16 vCPUs (AMD EPYC).", "RPBE single point, with a search for lower electronic states, in the DFT code, 10 runs (107 to 165 atoms): 22 to 46 s each on one H100.", "r²SCAN single point, with a search for lower electronic states, in the DFT code, 2 runs (108 to 164 atoms): 37 to 96 s each on one H200.", "PBEsol single point, with a search for lower electronic states, in the DFT code (164 atoms): 34 s on one H200.", "RPBE single point, with a search for lower electronic states, in the DFT code (164 atoms): 40 s on one H200.", "r²SCAN relaxations of forms, paths and saddles in the DFT code, 5 runs (107 to 108 atoms): 484 to 1,375 s each on 16 vCPUs (AMD EPYC 9755, Intel Xeon 6975P-C)."]}